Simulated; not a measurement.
{"formula": "CaLa2Rh2", "space_group": "P4/mbm", "property": "orbital make-up of the electronic states", "method": {"name": "r²SCAN, with Löwdin's projections of the states", "program": "our DFT code", "known_error": "In our tests on 61 crystals, our DFT code and VASP agreed within 0.05 eV on a centre and 1 point on a share nine times in ten, but another choice of orbitals often changes a share by 10 to 60% of itself, and typically moves a centre by 0.1 eV, or by 0.3 for an early metal's d and 0.7 for a metal's p."}, "notes": ["Our DFT code projects the states on free atoms' orbitals, made orthogonal by Löwdin's method, and our own script averages over energy, so counts and shares are approximate.", "A shell's centre is the mean energy of the middle 80% of its filled states, over all its element's atoms, and its marks are the means around their 10% and 90% points. Its count includes its share of the bonds, so a formally empty shell has one too.", "Energies are from the Fermi level, and states are counted down to −12 eV, or −17 for La 5d. A shell may have gaps between its marks, so its centre is a mean and needn't be a level. Weight in a distant band can pull a mark far out, and the centre too.", "Densities of states are of both spins, and are converged to about 5%, except beside narrow peaks and in dips. Those at the Fermi level are averaged over about 0.1 eV, so beside a steep edge they take in its tail.", "The rest of the states lies in shells that aren't named, such as most elements' outer s, or in no orbital, as between the atoms. Most metals' empty p shells aren't projected on, so their neighbours' counts and shares take in part of that weight.", "The empty d shell of Ca is projected on for the shares, and not for the counts.", "The d shells of Ca and La are wide enough to take in part of the neighbours' states, so their weight in the filled states and at the Fermi level can be too high.", "The f shell of La is empty in the free atom, so its count is mixed in from other states, and its weight in the filled states and at the Fermi level depends much on the projection."], "values": {"filled_shells": {"La 5d": {"electrons_per_atom": 2.2, "centre_eV": -2.03, "lower_mark_eV": -3.1, "upper_mark_eV": -0.4}, "La 4f": {"electrons_per_atom": 0.2, "centre_eV": -1.61, "lower_mark_eV": -2.6, "upper_mark_eV": -0.4}, "Rh 4d": {"electrons_per_atom": 8.5, "centre_eV": -2.03, "lower_mark_eV": -2.8, "upper_mark_eV": -1.2}}, "states_at_the_fermi_level_per_eV_per_atom": 0.47, "mean_states_per_eV_per_atom_in_ranges_from_the_fermi_level": {"−1.5 to 0 eV": 0.75, "−0.3 to 0 eV": 0.59, "0 to 0.3 eV": 0.35, "0 to 1.5 eV": 0.84}, "shares_at_the_fermi_level_percent": {"La 5d": 41, "Rh 4d": 21, "Ca 3d": 12, "La 4f": 3, "the rest": 23}, "states_at_the_fermi_level_per_eV_per_atom_of_its_element": {"Ca 3d": 0.28, "La 5d": 0.49, "La 4f": 0.039, "Rh 4d": 0.25}}, "structure": {"cell": {"a": 8.037, "c": 3.917}, "sites": [["Ca", "2a", 0, 0, 0], ["La", "4h", 0.1549, 0.6549, 0.5], ["Rh", "4g", 0.3555, 0.8555, 0]], "relaxed_in": "r²SCAN", "starting_structure": "a calculated one from the Alexandria database"}, "ground_state": {"method": "r²SCAN", "program": "our DFT code", "energy_above_hull_meV_per_atom": 70, "magnetic_order": "none"}, "notes_on_the_results": {"notes": ["Within 1.5 eV of the Fermi level the density of states, per eV and atom and averaged over about 0.1 eV, is highest (1.92) at the lower end of that range. Within 1.5 eV of the Fermi level it is lowest (0.31) at +0.15 eV."]}, "run_times": {"this_property": ["Our DFT code, r²SCAN single point with density of states, 2 runs (10 atoms, 225 k-points, 1,088-point k-mesh for the density of states): 21 to 22 s each on 16 vCPUs (AMD EPYC).", "Of these, the runs added for the analysis of the shells (methods run: r²SCAN) used 5.6 vCPU-minutes.", "Of these, the runs added for the analysis of the Fermi level (methods run: r²SCAN) used 5.9 vCPU-minutes.", "A calculation may also rest on runs that weren't added for it."]}}